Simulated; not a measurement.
{"formula": "Pd2Ge", "space_group": "P-62m", "property": "relaxed structure and ground state", "method": {"name": "PBEsol", "program": "dft", "in_general": "The crystal is relaxed with density functional theory in a plane-wave PAW code, using PBEsol, a GGA functional, with spin. DFT starts from a learned potential's guess (PET-MAD or PET-OMat) where that lies near the starting structure, and from the starting structure too where the guess goes far. A few collinear magnetic orders are tried wherever a moment survives, and the relaxation keeps the starting symmetry unless such an order lowers it. All this is at 0 K, for perfectly ordered crystals, without zero-point energy, spin–orbit coupling, a Hubbard U or long-range dispersion forces."}, "values": {"volume_Å3_per_atom": 14.7, "density_g_per_cm3": 10.75, "formation_energy_eV_per_atom": -0.584, "band_gap_eV": 0.0, "magnetic_order": "none"}, "structure": {"cell": {"a": 6.714, "c": 3.389}, "sites": [["Pd", "3f", 0.3898, 0, 0], ["Pd", "3g", 0.7287, 0, 0.5], ["Ge", "1a", 0, 0, 0], ["Ge", "2d", "1/3", "2/3", 0.5]], "relaxed_in": "PBEsol", "starting_structure": "a calculated one from the Materials Project", "before_relaxation": {"space_group": "P-62m", "cell": {"a": 6.693, "c": 3.498}, "sites": [["Pd", "3f", 0.3936, 0, 0], ["Pd", "3g", 0.7334, 0, 0.5], ["Ge", "1a", 0, 0, 0], ["Ge", "2d", "1/3", "2/3", 0.5]]}}, "notes_on_the_results": {"notes": ["Relaxed Pd₂Ge: space group P-62m, 9 atoms in the primitive cell, 14.70 Å³ per atom, 10.75 g/cm³", "Neighbours: Pd1 has 5 Ge (1 at 2.62 and 4 at 2.68 Å) and 6 Pd (2 at 2.84 and 4 at 2.88 Å). Pd2 has 4 Ge (2 at 2.47 and 2 at 2.49 Å) and 6 Pd (2 at 2.84 and 4 at 2.88 Å). Ge1 has 9 Pd (6 at 2.49 and 3 at 2.62 Å) [tricapped trigonal prism]. Ge2 has 9 Pd (3 at 2.47 and 6 at 2.68 Å). The shortest Ge–Ge distance is 3.39 Å.", "Formation energy: −0.584 eV per atom, from fcc Pd (space group Fm-3m) and Ge (space group Fd-3m).", "Magnetism: no moments. No lower state came from starting with parallel spins.", "Band gap (PBEsol): none, so it is a metal. Its electrons could fill whole bands, but these overlap the next by at least 1.96 eV. The density of states at the Fermi level, averaged over about 0.1 eV, is 0.22 per eV per atom."]}, "run_times": {"this_calculation": ["PBEsol single point, 5 runs (9 atoms): from 9 s (112 k-points, spin-polarised) to 19 s (960 k-points) on 4 vCPUs (Intel Xeon), summing to 65 s.", "PBEsol relaxation (9 atoms, 396 k-points, 9 steps): 32 s on 4 vCPUs (Intel Xeon).", "PBEsol single point with band energies (9 atoms, 432 k-points, bands at 158 k-points): 20 s on 4 vCPUs (Intel Xeon).", "Together these used 7.8 vCPU-minutes."]}}